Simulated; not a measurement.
{"fragment": "SiHCl2", "formula": "SiHCl2", "covered_by": "CH2CHCH2*, 7 in the cell, or 6.3 a nm²", "face": "CoSi₂(111)", "about": "Part of a network of reactions for the thermal atomic layer deposition of CoSi2 on itself. The slab was cut from the crystal at rev-vdW-DF2's lattice (a = 5.349 Å), and is 10.7 Å thick, with its lowest 50% of atoms held and Si outermost. In rev-vdW-DF2 it had the lowest surface energy of 18 endings of 9 low-index faces that aren't polar, each in its smallest cell, at chemical potentials midway between those of the film's equilibria with its two neighbouring solids. In rev-vdW-DF2's tests of this slab with Cl, CO and an adatom, a finer k-mesh than the energies' moved an energy of adsorption by up to 0.02 eV (1.6%), a wider cell (where the site was the same) by 0.01 eV (1.2%), and more held layers by 0.09 eV (7.5%), where the percentages are of those energies' mean size.", "method": "Plane-wave PAW DFT in our DFT code. rev-vdW-DF2 made the structures and vibrations, from starts that learned potentials proposed, and r²SCAN+rVV10, optB88-vdW and RPBE are single points on those structures. optB88-vdW is close kin to rev-vdW-DF2, so their agreement shows little. RPBE has no dispersion, so it binds large fragments too weakly, to the slab and to each other. A star marks what is adsorbed. Energies are electronic, with no zero-point energy unless they say so. PET-MAD ran with D3 dispersion. The slab is Co36Si72, with its lowest 54 atoms held, in a cell of 1.12 nm² by 30 Å, with a dipole correction. Its k-mesh is 2×2 shifted for structures and 3×3 shifted for energies, which are extrapolated from a Gaussian smearing of 0.2 eV. Each energy had a search for lower electronic states. rev-vdW-DF2's also tested for a magnet, and the other methods have spin only where it found one. In a bond or a structure the slab's atoms are marked (s) and the layer's (l), and z is from the slab's highest atom under the layer alone. Atoms count as bonded within 1.22 times the sum of their covalent radii plus 0.1 Å, and hollows of different stacking aren't told apart. Wavenumbers are with the slab held still, so by the reduced mass the stretch of a bond to one of its atoms is too low, by up to about half where that atom is much the lighter. The layer is held still too, so the stretch of a heavy atom's bond to one of its light atoms can be several times too low. The layer's copies are spectators, and whatever the equation names is added to them. Every structure has that same count, which stay whole on the slab but are arranged anew, and its energy is taken against the layer alone, as its own search arranged it, which needn't be the lowest way. What is added can squeeze the spectators into the rest of a small cell, which can cost more than on a wide face at this coverage. Only a metal atom that is added, bare or in a complex, may bond to spectators, and not if one of its ligands is their like. Any other bond to one counts as another species, and so as another step. Whether such a layer would form, or last at a process's temperature, isn't tested here.", "the_layer_alone_in_rev-vdW-DF2": {"copies_by_their_bonds": {"C to 1 Si": 5, "C to 1 Co; C to 1 Si (×2)": 2}, "it_rebuilds_the_face": "It moves atoms of the slab by up to about 0.9 Å."}, "known_errors": ["Against 9 binding energies of H, O and small molecules on Ru, Rh and Ir, derived from measurements, the mean absolute error was 0.33 eV (29% of the mean size) in rev-vdW-DF2, 0.49 (43%) in r²SCAN+rVV10, 0.33 (29%) in optB88-vdW and 0.29 (25%) in RPBE. In rev-vdW-DF2, all of them were too strong. RPBE's error is mostly that of NH₃ and two alkanes, which it binds too weakly or not at all. In rev-vdW-DF2, 7 differences between them of over 0.2 eV (0.61 on average) were 25% off, and 100% had the right sign. So rev-vdW-DF2 missed our pass mark (0.2 eV and 25%, with differences under 50% off and 85% right in sign). Trends between faces are barely tested. No measured case had a halogen, a precursor or a large ligand, or was on Mo or a compound.", "That check is of clean faces. Among spectators only two values were checked, water's binding among O on Ru and CO's barrier to burning among O on Rh (with 0.44 of a layer, against the measured 0.5), and the mean absolute error was 0.18 eV (20% of the mean size) in rev-vdW-DF2, 0.33 (37%) in r²SCAN+rVV10, 0.18 (21%) in optB88-vdW and 0.27 (30%) in RPBE. These are too few for a pass.", "A lower arrangement may exist. A fragment that is no step's reactant has seldom had such a start.", "Of 161 random states and tops on covered faces, a search twice as long from another seed found one lower by over 0.1 eV for 29 (18%), by 1.12 eV at most, and only a higher one for 25. It found one for 1 of the 2 that had none.", "In 14 random cases with no spin in the narrower cells, VASP's r²SCAN+rVV10 gave the saddles' heights over their two ends within 0.008 eV of this program's on average (1.0% of their mean size), and 0.04 eV at worst."], "search": "The learned potential PET-MAD relaxed 121 starts, and then 64 changes to the lowest. One more had DFT's state on the clean face, held while the spectators settled. Some were set aside, as two spectators came within bonding distance (33 starts); it bonded to a spectator (19 starts); a spectator rose out of contact with the slab (16 starts); a spectator broke up (15 starts); it broke up (1 start); one of the slab's atoms left its site (1 start). Another learned potential relaxed the lowest again. DFT relaxed 6 of the proposed structures.", "reaction": "2 HCl(g) + SiH4(g) → SiHCl2* + 2.5 H2(g)", "its_energy_eV": {"covered": {"rev-vdW-DF2": -0.45, "r²SCAN+rVV10": -0.47, "optB88-vdW": -0.64, "RPBE": 0.27, "range": "0.91 eV, 199% of their mean size (0.19 eV without RPBE)", "signs": "differ, but only by RPBE's"}, "clean": {"rev-vdW-DF2": -2.63, "r²SCAN+rVV10": -2.8, "optB88-vdW": -2.65, "RPBE": -1.74}}, "rise_from_the_clean_face_eV": {"rev-vdW-DF2": 2.18, "r²SCAN+rVV10": 2.33, "optB88-vdW": 2.01, "RPBE": 2.01, "range": "0.32 eV, 15% of their mean size (0.32 eV without RPBE)", "signs": "agree"}, "in_rev-vdW-DF2": {"bonded": "it lies clear of the slab", "bonded_on_the_clean_face": "Si to 1 Co and 2 Si", "bonds_to_the_slab_Å": "none, and the nearest contact is 5.31 Å", "own_bonds_Å": {"Cl1–Si2": 2.09, "Si2–H3": 1.51, "Si2–Cl4": 2.08}, "bader_charge_e": -0.07, "bader_charges_e": {"Cl1": -0.73, "Si2": 1.98, "H3": -0.59, "Cl4": -0.72}, "work_function_eV": {"the_layer_alone": 4.17, "with_it": 4.67}, "moment_of_the_cell_μB": 0.93, "wavenumbers_cm-1": "19 27 34 42 48 59 168 424 522 580 710 2037", "to_the_nearest_spectators_Å": ["Si2–H(l) 2.84", "Si2–H(l) 2.88", "Cl1–H(l) 3.09"], "structure_Å": "Cl1 0.00 0.00 5.09; Si2 0.25 2.07 5.14; H3 -1.13 2.63 5.34; Cl4 1.29 2.58 6.86; H(l) -0.86 2.12 2.53; H(l) 0.95 4.14 3.26; H(l) -2.98 0.41 4.39"}, "notes": ["SiHCl2* is bound differently on the clean face (Si to 1 Co and 2 Si), so the two faces' values are of unlike states."], "doubts": ["Some of these results are doubtful; see the notes after them."], "notes_on_the_results": {"doubts": ["SiHCl2*, with the layer, moves an atom of the slab by about 0.92 Å, so it doesn't simply lie on the face as that was cut.", "In rev-vdW-DF2 2 of 6 starts of SiHCl2* didn't stay as they were. The lowest of those bonded to a spectator, or changed or pushed off one, 1.02 eV below the given state, which may be short-lived."]}, "run_times": ["a search for a fragment's layers with the learned potential PET-MAD (196 atoms): 9,457 s on 16 vCPUs (AMD EPYC).", "anneals by molecular dynamics, and relaxations with a learned potential, and not DFT (164 atoms): 122 s on one shared H100.", "relaxations with a learned potential, and not DFT, 2 runs (164 to 168 atoms): 2 to 3 s each on one shared H100.", "rev-vdW-DF2 relaxation of a slab in our DFT code, 11 runs (164 to 168 atoms): 166 to 1,424 s each on 16 vCPUs (AMD EPYC, Intel Xeon).", "rev-vdW-DF2 single point on a slab in our DFT code, with a search for lower electronic states, 3 runs (164 to 168 atoms): 62 to 1,872 s each on 16 vCPUs (AMD EPYC, Intel Xeon).", "a search for a fragment's poses with the learned potential PET-MAD (112 atoms): 625 s on 16 vCPUs (AMD EPYC).", "a search for a fragment's poses among spectators with the learned potential PET-MAD (168 atoms): 4,326 s on 16 vCPUs (Intel Xeon).", "a search for spectators' places around a held fragment with the learned potential PET-MAD (168 atoms): 860 s on 16 vCPUs (Intel Xeon).", "r²SCAN+rVV10 single point on a slab in our DFT code, with a search for lower electronic states (164 atoms): 289 s on 16 vCPUs (AMD EPYC).", "optB88-vdW single point on a slab in our DFT code, with a search for lower electronic states (164 atoms): 96 s on 16 vCPUs (AMD EPYC).", "RPBE single point on a slab in our DFT code, with a search for lower electronic states (164 atoms): 72 s on 16 vCPUs (AMD EPYC).", "rev-vdW-DF2 force constants of an adsorbate by finite differences in our DFT code (168 atoms): 1,481 s on 16 vCPUs (Intel Xeon).", "rev-vdW-DF2 single point on a slab in our DFT code, with a search for lower electronic states (168 atoms): 453 s on 32 vCPUs (AMD EPYC).", "r²SCAN+rVV10 single point on a slab in our DFT code, with a search for lower electronic states (168 atoms): 315 s on 32 vCPUs (AMD EPYC).", "optB88-vdW single point on a slab in our DFT code, with a search for lower electronic states (168 atoms): 395 s on 32 vCPUs (AMD EPYC).", "RPBE single point on a slab in our DFT code, with a search for lower electronic states (168 atoms): 278 s on 32 vCPUs (Intel Xeon)."]}